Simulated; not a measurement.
{"formula": "Mg2PtGa", "space_group": "P6_3/mmc", "property": "Bader charges", "method": {"name": "r²SCAN, with Bader's analysis of the density", "program": "our DFT code", "known_error": "In our tests on over 100 crystals, our DFT code's and VASP's mean charges of an element differed by 0.01 e in the median, and by about 0.3 e at most, in perchlorates, where our DFT code's match a calculation with all the electrons."}, "notes": ["A Bader charge is not an oxidation state: in a salt it's usually smaller, and in an alloy it also counts how the atoms share the space.", "Our own script averages the atoms' charges, and gives any maximum of the density on a bond between two like atoms of a non-metal or metalloid to those atoms.", "Electrons between the atoms, as in an electride, count as an atom's unless the density has a maximum there.", "The values leave out spin–orbit coupling."], "values": {"mean_charges_e": {"Mg": 1.54, "Pt": -3.08, "Ga": 0.0}, "mean_basin_volumes_Å3": {"Mg": 6.5, "Pt": 38.4, "Ga": 19.3}}, "structure": {"cell": {"a": 4.357, "c": 8.615}, "sites": [["Mg", "4f", "1/3", "2/3", 0.583], ["Pt", "2c", "1/3", "2/3", 0.25], ["Ga", "2b", 0, 0, 0.25]], "relaxed_in": "r²SCAN", "starting_structure": "a calculated one from the Open Quantum Materials Database"}, "ground_state": {"method": "r²SCAN", "program": "our DFT code", "energy_above_hull_meV_per_atom": 0, "magnetic_order": "none"}, "run_times": {"this_property": ["Our DFT code, r²SCAN single point with Bader charges (8 atoms, 726 k-points): 15 s on 4 vCPUs (AMD EPYC)."]}}